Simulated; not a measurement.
{"formula": "La4Pd3Au5", "space_group": "Pm", "property": "relaxed structure and formation energy", "method": {"name": "r²SCAN", "program": "dft", "known_error": "On alloys and other crystals with few anions or none in our tests, it missed measured formation enthalpies by 0.05 eV per atom and volumes by 1.5% on average. Its competing phases and elements may have used any of our builds. Put on one zero, their energies agreed within 0.13 meV per atom in nine of ten, but about one magnetic run in fifty ended in another state."}, "notes": ["A learned potential took the relaxation's first steps, and DFT finished it. No distortion of lower symmetry was looked for, except any that an order of spins or orbitals brings, so the crystal may be unstable against one.", "The values with spin–orbit coupling rest on a further run, with no atom moved. All the others leave it out.", "The hull is built from a list of measured and predicted phases of these elements, in the same method. Most of those were relaxed by a learned potential and then loosely by DFT, which in a few left the potential's cell as it was.", "In our tests the cohesive energies of 22 transition metals missed by 0.4 eV per atom on average, and a compound carries its elements' errors in proportion.", "The states at the Fermi level are averaged over about 0.1 eV.", "A label such as La1 counts that element's sites, in the structure's order.", "The formation energy is relative to double hcp La, fcc Pd (ferromagnetic in r²SCAN, unlike the real metal; the moments lower that metal by about 10 meV per Pd atom) and fcc Au.", "Our list of phases has no other structure of this formula, so none was compared."], "caution": "Some of these results are doubtful; see the notes after them.", "structure": {"cell": {"a": 7.457, "b": 4.208, "c": 8.764, "beta": 89.73}, "sites": [["La", "1a", 0, 0, 0], ["La", "1a", 0.4888, 0, 0.1049], ["La", "1b", 0.1084, 0.5, 0.6067], ["La", "1b", 0.6053, 0.5, 0.5123], ["Pd", "1a", 0.3143, 0, 0.4251], ["Pd", "1a", 0.8146, 0, 0.689], ["Pd", "1b", 0.2882, 0.5, 0.9232], ["Au", "1a", 0.4107, 0, 0.7362], ["Au", "1a", 0.9182, 0, 0.381], ["Au", "1b", 0.195, 0.5, 0.2351], ["Au", "1b", 0.6898, 0.5, 0.8743], ["Au", "1b", 0.7873, 0.5, 0.1923]], "relaxed_in": "r²SCAN", "before_relaxation": {"source": "a guess, made by putting other elements into another crystal's structure, and relaxing or resizing it with learned potentials", "space_group": "Pm", "cell": {"a": 7.235, "b": 4.65, "c": 8.212, "beta": 90.79}, "sites": [["La", "1a", 0, 0, 0], ["La", "1a", 0.496, 0, 0.0837], ["La", "1b", 0.02, 0.5, 0.5838], ["La", "1b", 0.5159, 0.5, 0.514], ["Pd", "1a", 0.2374, 0, 0.3846], ["Pd", "1a", 0.7353, 0, 0.7071], ["Pd", "1b", 0.286, 0.5, 0.8857], ["Au", "1a", 0.3082, 0, 0.7131], ["Au", "1a", 0.8113, 0, 0.3832], ["Au", "1b", 0.2118, 0.5, 0.2114], ["Au", "1b", 0.7043, 0.5, 0.8765], ["Au", "1b", 0.7928, 0.5, 0.2061]]}}, "values": {"formation_energy_eV_per_atom": -0.878, "energy_above_hull_meV_per_atom": 15, "cohesive_energy_eV_per_atom": 4.64, "band_gap_eV": 0.0, "states_at_fermi_level_per_eV_per_atom": 0.49, "unenhanced_sommerfeld_coefficient_mJ_per_K2_per_mol_of_atoms": 1.16, "density_g_per_cm3": 11.23, "volume_Å3_per_atom": 22.92, "magnetic_order": "none", "formation_energy_with_spin_orbit_eV_per_atom": -0.882, "band_gap_with_spin_orbit_eV": 0.0, "states_at_fermi_level_with_spin_orbit_per_eV_per_atom": 0.48, "dimensions_of_bonding": 3, "is_polar": true, "nearest_neighbours_Å": {"Pd–Au": 2.8, "Au–Au": 2.85, "La–Pd": 3.04}, "neighbours": {"La1 and La2": "3 Pd at 3.04 to 3.09 Å, 7 Au at 3.12 to 3.39 Å and 2 La at 3.76 to 3.92 Å [more Au from 3.83 Å]", "La3": "5 Pd (2 at 3.05, 1 at 3.09 and 2 at 3.12 Å), 5 Au (2 at 3.22, 2 at 3.29 and 1 at 3.32 Å) and 2 La at 3.79 and 3.85 Å", "La4": "4 Pd (2 at 3.05 and 2 at 3.12 Å), 6 Au at 3.11 to 3.34 Å and 2 La at 3.79 and 3.85 Å", "Pd1, Pd2 and Pd3": "4 Au at 2.80 to 3.04 Å and 5 La at 3.04 to 3.12 Å", "Au1": "4 Pd (3 at 2.82 and 1 at 3.04 Å), 2 Au at 3.20 Å and 5 La (2 at 3.22 and 3 at 3.29 Å)", "Au2": "2 Pd at 2.80 and 2.98 Å, 4 Au (2 at 2.85 and 2 at 3.21 Å) and 5 La (2 at 3.22, 2 at 3.34 and 1 at 3.39 Å)", "Au3": "3 Pd (1 at 2.82 and 2 at 2.83 Å), 3 Au (1 at 3.07 and 2 at 3.21 Å) and 5 La (2 at 3.24, 2 at 3.29 and 1 at 3.32 Å)", "Au4": "3 Pd (2 at 2.81 and 1 at 3.02 Å), 3 Au (1 at 2.88 and 2 at 3.20 Å) and 5 La (1 at 3.24, 2 at 3.28 and 2 at 3.32 Å)", "Au5": "4 Au (2 at 2.85, 1 at 2.88 and 1 at 3.07 Å) and 5 La (1 at 3.11, 2 at 3.12 and 2 at 3.16 Å)"}, "lowest_mixture_of_other_formulas": [{"formula": "LaPdAu", "space_group": "P-62m", "share_of_atoms": 0.75, "formation_energy_eV_per_atom": -0.896, "structure_is_by_analogy": true}, {"formula": "LaAu2", "space_group": "Imma", "share_of_atoms": 0.25, "formation_energy_eV_per_atom": -0.883, "structure_is_from": "the Materials Project"}], "energy_above_that_mixture_meV_per_atom": 15}, "notes_on_the_results": {"notes": ["The crystal's relaxation moved far from the starting structure.", "No lower state came from starting with parallel or opposed spins."]}, "run_times": {"relaxation_and_ground_state": ["The learned potential PET-MAD, first guess at the structure, which DFT may not use (12 atoms): 11 s on 4 vCPUs (AMD EPYC).", "r²SCAN single point, 2 runs (12 atoms): 27 s (120 k-points, light settings) and 33 s (40 k-points, spin-polarised) on 4 vCPUs.", "r²SCAN single point, 10 runs (12 atoms): from 13 s (120 k-points, spin-polarised, light settings) to 23 s (320 k-points) on 16 vCPUs (AMD EPYC), summing to 2.8 min.", "r²SCAN relaxation, 2 runs (12 atoms, 144 k-points): 20 s (2 steps) and 46 s (8 steps) on 16 vCPUs (AMD EPYC).", "r²SCAN single point with band energies (12 atoms, 168 k-points, bands at 251 k-points): 35 s on 16 vCPUs (AMD EPYC).", "r²SCAN single point with density of states (12 atoms, 72 k-points, 576-point k-mesh for the density of states): 24 s on 16 vCPUs (AMD EPYC).", "r²SCAN+SOC single point with density of states (12 atoms, 72 k-points, 576-point k-mesh for the density of states): 1.7 min on 16 vCPUs (AMD EPYC).", "Together these used 1.8 vCPU-hours."]}}